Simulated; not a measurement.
{"formula": "Cu2CdGeS4", "space_group": "Pmn2_1", "property": "core-level binding energy in X-ray photoemission", "of": {"line": "Ge 3d5/2"}, "method": {"name": "HSE06 without the valence electrons' spin–orbit coupling, with a core electron taken out of one atom in a supercell of 32 atoms, and the valence electrons relaxed (ΔSCF)", "program": "dft", "known_error": "In our tests without moments, this calculation in HSE06 put 15 measured lines of elements past Ti too low by 0.4 to 2.8 eV, so only differences between one element's crystals should be set against measurements."}, "notes": ["The hole leaves the supercell charged. The DFT code adds 0.31 eV for its periodic images, with the electrons' permittivity of 7.4 to 8.1 that it gives in r²SCAN.", "Counted from the valence band's top, an energy tells as much of that top as of the atom's charge, and a spectrum that is counted from the Fermi level would lie higher.", "The energies are the calculation's own, with no measured line to set their scale. In the supercell, the DFT code's search for a lower state of the electrons was off. Satellites, vibrations and surfaces are left out.", "The remaining notes are on the crystal's structure and ground state.", "r²SCAN puts Cu's and Ag's filled d levels too high, so such a compound's gap is typically 0.6 to 1.1 eV too narrow, and can close."], "structure": {"cell": {"a": 7.698, "b": 6.536, "c": 6.293}, "sites": [["Cu", "4b", 0.2494, 0.172, 0], ["Cd", "2a", 0, 0.3423, 0.498], ["Ge", "2a", 0, 0.6776, 0.9958], ["S", "2a", 0, 0.3451, 0.9027], ["S", "2a", 0, 0.7047, 0.3523], ["S", "4b", 0.2304, 0.8449, 0.863]], "relaxed_in": "r²SCAN", "starting_structure": "a measured one from the Crystallography Open Database"}, "values": {"binding_energy_from_the_valence_band_top_eV": 29.98, "counted_from": "the valence band's top"}, "ground_state": {"method": "r²SCAN", "program": "dft", "energy_above_hull_meV_per_atom": 0, "magnetic_order": "none"}, "notes_on_the_results": {"notes": ["The same calculation in plain r²SCAN gives 31.27 eV. Part of that difference is the core's own, and alike in all of the element's crystals."]}, "run_times": {"this_property": ["HSE06 single point (16 atoms, 32 k-points): 62 s on 16 vCPUs (AMD EPYC).", "r²SCAN DFPT permittivity and Born charges with their ground state (16 atoms, 96 k-points, 504-point k-mesh for the density and further k-points of its own for the field's response): 11 min on 16 vCPUs (Intel Xeon).", "pydefect, image-charge correction: 2 s on 4 vCPUs (AMD EPYC).", "HSE06 ΔSCF core-level binding energy from a ground state and a spin-polarised core-hole run (32 atoms, 16 k-points): 12 min on 32 vCPUs (AMD EPYC).", "r²SCAN single point (16 atoms, 32 k-points): 16 s on 4 vCPUs (AMD EPYC).", "r²SCAN ΔSCF core-level binding energy from a ground state and a spin-polarised core-hole run (32 atoms, 16 k-points): 66 s on 16 vCPUs (AMD EPYC).", "Together these used 9.9 vCPU-hours."]}}